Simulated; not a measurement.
{"material": "amorphous Al₀.₇Tm₀.₃O₁.₅ on monolayer WSe₂", "family": "amorphous insulators on monolayer channels", "design": {"channel": "WSe2", "host": "Al", "guest": "Tm", "share": 0.3, "nitrogen": 0}, "what": "one periodic stack of amorphous Al₀.₇Tm₀.₃O₁.₅ and monolayer WSe₂, with two interfaces", "formula": "Al38Tm16W12H8O85Se24", "method": "A stack is periodic, with one perfect trigonal prismatic sheet of 12 formula units between the two faces of a film of the insulator. The film was melted and quenched alone by the learned potential PET-MAD, with every mass set to 25 u, and four hydrogens on each face, which extra anions balance (two H₂O in an oxide). Restraints kept it within 21 Å, the anions apart, and each hydrogen on an anion near its face. That potential, with D3's dispersion, laid the sheet on the film and set the stack's height. Then r²SCAN+rVV10 relaxed its atoms for up to about eight steps at Γ, and r²SCAN at one other k-point lined up the sheet and the film's middle by the potentials at their atoms. The insulator's edges are medians over 6 cells of the glass alone, which PET-MAD quenched and r²SCAN relaxed. They are from PBE0 with 1/ε∞ of exact exchange, in one snapshot of PET-MAD's zero-point and 300 K vibrations. The sheet is cut from the 2H crystal, as r²SCAN+rVV10 relaxes that. Its edges are the free sheet's in HSE06, each moved as spin–orbit coupling moves r²SCAN's. The code is our DFT code, but for the crystal, the spin–orbit shifts and the glass's ε∞, which are VASP's.", "check_against_measurements": {"summary": "This method failed its check, against 20 barriers for holes by photoemission on MoS₂ and WS₂ of one or more layers. A change of insulator was 1.31 eV off (root mean square), where 0.5 was allowed and predicting no change gives 1.28. The values were 1.0 eV off, and the worst, one each of TiO₂ and ZnO, 2.5 eV. Three changes of channel on silica were 0.95 eV off, against 0.57. Six conduction edges by internal photoemission were from 0.4 eV too low to 1.4 eV too high. These figures are from before hydrogen was tethered to the anions in the melt. The channel's gap, which the barrier for electrons subtracts, is unchecked, as are the density, the permittivity and the bonds.", "properties": {}}, "known_limit": "Where our DFT code holds a lanthanide's 4f shell in the core, it uses pslibrary's PAW files with an added f projector. That projector was set by agreement with VASP, so a repeat in VASP isn't wholly independent.", "caveats": ["The barriers rest on the dipoles of the film's faces, which the potential and the assumed amount of hydrogen set, and the standard errors leave that out. The potential feels no long-range field, and nothing keeps a film unpolarised. So a stack's barriers are for the film's middle, between faces whose own can differ by 2 eV. An insulator that is grown on a sheet may meet it quite differently, and its screening of the sheet's gap isn't included.", "A stack has a gap if r²SCAN gives it over 0.3 eV at its one k-point. The others are averaged in, and the mean is unsound if they are the majority.", "The learned potential treated Tm as Lu. DFT has Tm with its 4f shell in the core, so the edges leave out any 4f levels.", "By our own rule, a cell is partly crystallised if its cations' strongest Bragg peak is over half a perfect crystal's. Glassy ones have 0.15 to 0.4 of it, and some lie between.", "The hybrid's gaps of these glasses can miss those of real films by about 2 eV either way. Silica's is 9.9 eV against a measured 8.9 (Afanas'ev and Stesmans, 2000).", "The quick quench leaves defects in some films, such as molecules of water, or silicon with under four anions."], "this_stack": {"electron_barrier_ev": 1.928, "hole_barrier_ev": 2.864, "r2scan_gap_at_one_k_point_ev": 2.262}, "mean_of_all_stacks": {"electron_barrier_ev": 1.728, "hole_barrier_ev": 3.062, "percent_with_a_gap": 100.0}, "partly_crystallised": false, "strongest_bragg_peak_of_the_cations": 0.271, "closest_pair_across_without_hydrogen": {"atoms": "Se–O", "angstrom": 2.93}, "hydrogens_on_no_anion": 0, "oxygens_with_two_or_more_hydrogens": 0, "quench_ps": 14.4, "structure_from_learned_potential": {"lattice_angstrom": [[11.424, 0.0, 0.0], [-5.712, 9.894, 0.0], [0.0, 0.0, 24.049]], "sites_fractional": [["W", 0.185, 0.6792, 0.0642], ["Se", 0.8519, 0.3455, 0.9932], ["Se", 0.8509, 0.3456, 0.1322], ["W", 0.3528, 0.0127, 0.0645], ["Se", 0.0188, 0.6808, 0.9956], ["Se", 0.017, 0.6779, 0.1329], ["W", 0.1852, 0.1801, 0.0637], ["Se", 0.8527, 0.8452, 0.9942], ["Se", 0.8495, 0.8446, 0.1325], ["W", 0.3513, 0.5121, 0.0632], ["Se", 0.0187, 0.179, 0.9939], ["Se", 0.0179, 0.1793, 0.1319], ["W", 0.5172, 0.8451, 0.063], ["Se", 0.1848, 0.5124, 0.9946], ["Se", 0.1843, 0.5116, 0.1326], ["W", 0.5181, 0.3448, 0.0626], ["Se", 0.1863, 0.0133, 0.9964], ["Se", 0.1853, 0.0136, 0.1332], ["W", 0.6843, 0.6782, 0.0628], ["Se", 0.351, 0.3452, 0.9939], ["Se", 0.353, 0.3467, 0.1323], ["W", 0.8524, 0.0123, 0.0631], ["Se", 0.5177, 0.6785, 0.9938], ["Se", 0.5179, 0.6792, 0.1316], ["W", 0.6847, 0.1801, 0.0627], ["Se", 0.3507, 0.846, 0.9949], ["Se", 0.3522, 0.8453, 0.1338], ["W", 0.8512, 0.5113, 0.0628], ["Se", 0.5166, 0.1774, 0.9938], ["Se", 0.5197, 0.1806, 0.1326], ["W", 0.0181, 0.8462, 0.0646], ["Se", 0.6845, 0.5117, 0.9934], ["Se", 0.6853, 0.5112, 0.1308], ["W", 0.0174, 0.3454, 0.0631], ["Se", 0.6851, 0.0121, 0.9942], ["Se", 0.6848, 0.0129, 0.1309], ["O", 0.4964, 0.3933, 0.431], ["O", 0.2568, 0.1271, 0.4521], ["O", 0.2798, 0.7609, 0.5227], ["O", 0.0034, 0.0855, 0.8311], ["O", 0.8765, 0.8537, 0.5708], ["O", 0.3087, 0.0464, 0.5641], ["O", 0.7635, 0.9578, 0.3819], ["O", 0.0775, 0.8908, 0.6509], ["Tm", 0.1188, 0.9975, 0.525], ["O", 0.575, 0.077, 0.7107], ["O", 0.4008, 0.4188, 0.3275], ["Al", 0.4474, 0.187, 0.8277], ["O", 0.6095, 0.5817, 0.2339], ["O", 0.5115, 0.1495, 0.4048], ["Al", 0.952, 0.7749, 0.6076], ["O", 0.249, 0.8073, 0.7803], ["Tm", 0.0646, 0.7488, 0.8186], ["O", 0.9323, 0.4425, 0.6876], ["Al", 0.1641, 0.2155, 0.6381], ["Al", 0.3893, 0.5206, 0.5966], ["O", 0.6014, 0.4155, 0.6742], ["Al", 0.1766, 0.0037, 0.703], ["Al", 0.8887, 0.127, 0.7058], ["Al", 0.3115, 0.4743, 0.7616], ["O", 0.5287, 0.253, 0.5102], ["O", 0.1509, 0.6688, 0.4189], ["Al", 0.8331, 0.9611, 0.812], ["O", 0.5003, 0.6962, 0.3102], ["O", 0.2544, 0.961, 0.3705], ["O", 0.2198, 0.309, 0.7801], ["O", 0.1239, 0.9223, 0.2654], ["O", 0.8223, 0.818, 0.2741], ["Al", 0.7324, 0.428, 0.8309], ["Al", 0.6851, 0.572, 0.6386], ["Al", 0.0699, 0.2574, 0.8137], ["Al", 0.4319, 0.216, 0.4496], ["Al", 0.9821, 0.6165, 0.6881], ["O", 0.8684, 0.6119, 0.637], ["Al", 0.6251, 0.053, 0.6425], ["O", 0.668, 0.6215, 0.3544], ["O", 0.6879, 0.5235, 0.7863], ["Al", 0.6485, 0.684, 0.2908], ["O", 0.7899, 0.3387, 0.789], ["Al", 0.5893, 0.059, 0.4355], ["Al", 0.3841, 0.4557, 0.4567], ["O", 0.0724, 0.8971, 0.877], ["O", 0.9857, 0.0866, 0.2641], ["O", 0.8089, 0.1629, 0.651], ["O", 0.7331, 0.0109, 0.8534], ["Tm", 0.8758, 0.0502, 0.5794], ["O", 0.941, 0.0394, 0.4877], ["O", 0.0858, 0.4922, 0.5806], ["O", 0.469, 0.0459, 0.8072], ["O", 0.1525, 0.68, 0.6676], ["O", 0.3721, 0.4759, 0.5273], ["Tm", 0.475, 0.1966, 0.6771], ["O", 0.0651, 0.3632, 0.8636], ["O", 0.1197, 0.9636, 0.7702], ["Al", 0.2532, 0.922, 0.3014], ["Al", 0.7396, 0.7325, 0.5289], ["O", 0.4958, 0.9069, 0.3966], ["Tm", 0.2954, 0.8637, 0.4421], ["Tm", 0.1255, 0.3448, 0.531], ["Al", 0.555, 0.177, 0.3318], ["O", 0.9597, 0.2554, 0.7576], ["O", 0.7523, 0.6708, 0.4633], ["Al", 0.7976, 0.3846, 0.3556], ["Al", 0.1408, 0.9912, 0.4062], ["Al", 0.1523, 0.5308, 0.8474], ["Al", 0.2622, 0.6717, 0.753], ["O", 0.0017, 0.1084, 0.6653], ["O", 0.542, 0.5948, 0.6274], ["O", 0.471, 0.2664, 0.7603], ["O", 0.1993, 0.5016, 0.352], ["O", 0.6607, 0.9661, 0.2653], ["Al", 0.1941, 0.5539, 0.6411], ["O", 0.4401, 0.6006, 0.416], ["Al", 0.0022, 0.9494, 0.2939], ["O", 0.7617, 0.1429, 0.4522], ["O", 0.3056, 0.5891, 0.8111], ["Al", 0.1033, 0.3736, 0.4039], ["O", 0.9412, 0.6778, 0.7464], ["Al", 0.1384, 0.0457, 0.8332], ["O", 0.0613, 0.7697, 0.5587], ["O", 0.7825, 0.3856, 0.4281], ["Al", 0.5494, 0.447, 0.3574], ["Al", 0.8545, 0.3165, 0.4796], ["Al", 0.8763, 0.0798, 0.4313], ["O", 0.2331, 0.5279, 0.7103], ["O", 0.6266, 0.3579, 0.3321], ["O", 0.214, 0.3493, 0.4452], ["O", 0.7714, 1.0, 0.75], ["O", 0.7346, 0.7047, 0.6936], ["O", 0.2322, 0.3909, 0.623], ["Tm", 0.8516, 0.3515, 0.6069], ["O", 0.9574, 0.5004, 0.3331], ["O", 0.4312, 0.8001, 0.7274], ["O", 0.0311, 0.4124, 0.4626], ["O", 0.2973, 0.149, 0.858], ["O", 0.4369, 0.0381, 0.2917], ["O", 0.2488, 0.7601, 0.3076], ["Al", 0.945, 0.4018, 0.7562], ["Al", 0.7953, 0.6901, 0.7587], ["O", 0.7001, 0.5799, 0.5631], ["O", 0.4643, 0.9625, 0.6043], ["O", 0.6206, 0.2026, 0.6065], ["O", 0.5011, 0.0029, 0.4984], ["Tm", 0.6759, 0.1234, 0.7933], ["Tm", 0.6531, 0.7563, 0.4183], ["Tm", 0.2463, 0.859, 0.6118], ["O", 0.152, 0.6624, 0.8859], ["O", 0.6557, 0.9141, 0.6216], ["Al", 0.3738, 0.5486, 0.3468], ["O", 0.9724, 0.2163, 0.3829], ["O", 0.5999, 0.2903, 0.8623], ["Tm", 0.693, 0.4642, 0.4909], ["O", 0.7259, 0.2085, 0.3306], ["O", 0.8507, 0.4412, 0.5275], ["O", 0.4751, 0.5383, 0.7388], ["O", 0.3621, 0.6592, 0.6117], ["Al", 0.4012, 0.9365, 0.7472], ["O", 0.0721, 0.5516, 0.786], ["O", 0.8975, 0.2383, 0.5445], ["O", 0.32, 0.9816, 0.6942], ["O", 0.6356, 0.7986, 0.5074], ["O", 0.0166, 0.9847, 0.3638], ["Al", 0.1261, 0.6139, 0.3492], ["O", 0.8753, 0.5633, 0.8639], ["O", 0.1075, 0.1626, 0.5689], ["Tm", 0.0709, 0.6173, 0.5064], ["O", 0.2682, 0.1708, 0.6724], ["O", 0.8177, 0.8063, 0.8082], ["Tm", 0.8359, 0.1023, 0.3163], ["Tm", 0.4833, 0.8219, 0.5511], ["Tm", 0.4726, 0.8662, 0.311], ["O", 0.1059, 0.8708, 0.4589], ["Al", 0.5493, 0.4377, 0.7417], ["Al", 0.486, 0.1057, 0.5535], ["Tm", 0.5659, 0.745, 0.6863], ["H", 0.0178, 0.1198, 0.2269], ["H", 0.6626, 0.9826, 0.2256], ["H", 0.8247, 0.8214, 0.2334], ["H", 0.5198, 0.5048, 0.2331], ["H", 0.7328, 0.0135, 0.8935], ["H", 0.1147, 0.9165, 0.9131], ["H", 0.2338, 0.7265, 0.9045], ["H", 0.9005, 0.5545, 0.9011]]}, "structure_after_r2scan": {"lattice_angstrom": [[11.424, 0.0, 0.0], [-5.712, 9.894, 0.0], [0.0, 0.0, 24.049]], "sites_fractional": [["W", 0.2492, 0.7352, 0.0669], ["Se", 0.9164, 0.4027, 0.9963], ["Se", 0.9165, 0.4025, 0.1357], ["W", 0.4168, 0.0692, 0.067], ["Se", 0.083, 0.7374, 0.9983], ["Se", 0.0825, 0.7349, 0.1368], ["W", 0.2492, 0.235, 0.066], ["Se", 0.9163, 0.902, 0.9974], ["Se", 0.9154, 0.902, 0.1361], ["W", 0.4168, 0.5688, 0.0665], ["Se", 0.0828, 0.2349, 0.9963], ["Se", 0.0837, 0.2361, 0.1354], ["W", 0.5821, 0.9014, 0.0663], ["Se", 0.2503, 0.5687, 0.9973], ["Se", 0.2492, 0.5679, 0.136], ["W", 0.583, 0.4019, 0.0665], ["Se", 0.25, 0.0682, 0.9975], ["Se", 0.2504, 0.07, 0.1366], ["W", 0.7491, 0.7352, 0.0666], ["Se", 0.4165, 0.402, 0.9965], ["Se", 0.415, 0.4006, 0.1351], ["W", 0.9171, 0.0691, 0.0664], ["Se", 0.583, 0.7353, 0.9968], ["Se", 0.5827, 0.736, 0.1359], ["W", 0.7492, 0.2371, 0.0661], ["Se", 0.4155, 0.9021, 0.9971], ["Se", 0.4162, 0.9018, 0.1364], ["W", 0.9166, 0.5691, 0.0663], ["Se", 0.5819, 0.2352, 0.9968], ["Se", 0.5834, 0.2362, 0.1365], ["W", 0.0831, 0.9027, 0.0676], ["Se", 0.749, 0.5689, 0.9969], ["Se", 0.7509, 0.5686, 0.1356], ["W", 0.0825, 0.4017, 0.066], ["Se", 0.7496, 0.0692, 0.9973], ["Se", 0.75, 0.0704, 0.1348], ["O", 0.4782, 0.3766, 0.4294], ["O", 0.2392, 0.1057, 0.4503], ["O", 0.2627, 0.7495, 0.5225], ["O", 0.9868, 0.0716, 0.8312], ["O", 0.8575, 0.8377, 0.5704], ["O", 0.2926, 0.0333, 0.5638], ["O", 0.7478, 0.9454, 0.3807], ["O", 0.0589, 0.875, 0.6514], ["Tm", 0.1011, 0.9814, 0.5238], ["O", 0.5571, 0.0632, 0.7104], ["O", 0.386, 0.4027, 0.3255], ["Al", 0.4306, 0.1725, 0.8262], ["O", 0.5941, 0.559, 0.2334], ["O", 0.494, 0.1313, 0.4035], ["Al", 0.934, 0.7606, 0.6076], ["O", 0.2303, 0.7918, 0.7802], ["Tm", 0.0474, 0.7354, 0.8197], ["O", 0.9198, 0.4301, 0.6865], ["Al", 0.1463, 0.2005, 0.6373], ["Al", 0.3746, 0.5092, 0.5962], ["O", 0.5811, 0.4026, 0.6731], ["Al", 0.1575, 0.9882, 0.7034], ["Al", 0.8696, 0.1112, 0.7052], ["Al", 0.2944, 0.4609, 0.7605], ["O", 0.5106, 0.2374, 0.5086], ["O", 0.1419, 0.6551, 0.4176], ["Al", 0.817, 0.9465, 0.8113], ["O", 0.4851, 0.6796, 0.3082], ["O", 0.2356, 0.9419, 0.3686], ["O", 0.2023, 0.2959, 0.7795], ["O", 0.109, 0.9081, 0.2627], ["O", 0.8005, 0.8122, 0.2729], ["Al", 0.7168, 0.4135, 0.8286], ["Al", 0.6681, 0.5594, 0.638], ["Al", 0.0527, 0.2432, 0.8135], ["Al", 0.4143, 0.199, 0.4478], ["Al", 0.9656, 0.603, 0.6881], ["O", 0.8515, 0.597, 0.6369], ["Al", 0.6089, 0.0415, 0.6421], ["O", 0.6527, 0.6065, 0.3528], ["O", 0.6701, 0.5098, 0.7857], ["Al", 0.6326, 0.6664, 0.2887], ["O", 0.7746, 0.3269, 0.7859], ["Al", 0.5758, 0.0444, 0.4347], ["Al", 0.3684, 0.4416, 0.4561], ["O", 0.0667, 0.8904, 0.8797], ["O", 0.9715, 0.0708, 0.261], ["O", 0.7916, 0.1512, 0.651], ["O", 0.7184, 0.9987, 0.8525], ["Tm", 0.8577, 0.0351, 0.578], ["O", 0.9252, 0.024, 0.4865], ["O", 0.0686, 0.4798, 0.58], ["O", 0.4486, 0.0293, 0.8066], ["O", 0.1369, 0.6672, 0.6688], ["O", 0.3596, 0.4667, 0.5265], ["Tm", 0.4565, 0.1815, 0.6755], ["O", 0.0489, 0.3498, 0.8633], ["O", 0.1024, 0.949, 0.771], ["Al", 0.2372, 0.9065, 0.2994], ["Al", 0.7206, 0.7163, 0.5283], ["O", 0.4828, 0.8909, 0.3964], ["Tm", 0.283, 0.8516, 0.4412], ["Tm", 0.1097, 0.3319, 0.5307], ["Al", 0.5394, 0.1614, 0.3304], ["O", 0.9405, 0.2385, 0.7576], ["O", 0.7305, 0.6534, 0.4627], ["Al", 0.7819, 0.3692, 0.3546], ["Al", 0.1206, 0.969, 0.4047], ["Al", 0.1372, 0.5172, 0.8467], ["Al", 0.2419, 0.6565, 0.7512], ["O", 0.9828, 0.0942, 0.6639], ["O", 0.5295, 0.5901, 0.6258], ["O", 0.4553, 0.2528, 0.7592], ["O", 0.1838, 0.4853, 0.3505], ["O", 0.6423, 0.952, 0.263], ["Al", 0.1762, 0.5399, 0.6405], ["O", 0.4244, 0.5837, 0.4137], ["Al", 0.986, 0.9323, 0.2916], ["O", 0.748, 0.13, 0.4512], ["O", 0.289, 0.5762, 0.8096], ["Al", 0.0882, 0.3591, 0.4032], ["O", 0.9246, 0.6627, 0.7467], ["Al", 0.1233, 0.034, 0.8334], ["O", 0.0449, 0.758, 0.5589], ["O", 0.7644, 0.3687, 0.427], ["Al", 0.5343, 0.4318, 0.3562], ["Al", 0.8394, 0.3034, 0.4788], ["Al", 0.8616, 0.0664, 0.4303], ["O", 0.2134, 0.5111, 0.7094], ["O", 0.6108, 0.342, 0.331], ["O", 0.1982, 0.3349, 0.4452], ["O", 0.7527, 0.9808, 0.7485], ["O", 0.7196, 0.6915, 0.6937], ["O", 0.2168, 0.3765, 0.6212], ["Tm", 0.8365, 0.3404, 0.6058], ["O", 0.9425, 0.486, 0.333], ["O", 0.4116, 0.7852, 0.7259], ["O", 0.0153, 0.3983, 0.4613], ["O", 0.2828, 0.1398, 0.8571], ["O", 0.4212, 0.0225, 0.2903], ["O", 0.2331, 0.7442, 0.3058], ["Al", 0.9306, 0.3878, 0.7549], ["Al", 0.7801, 0.6765, 0.7586], ["O", 0.6839, 0.5643, 0.5627], ["O", 0.4486, 0.9499, 0.6039], ["O", 0.6042, 0.1903, 0.6054], ["O", 0.4874, 0.9895, 0.4979], ["Tm", 0.657, 0.1118, 0.7935], ["Tm", 0.6362, 0.7429, 0.4166], ["Tm", 0.2301, 0.8452, 0.6118], ["O", 0.1373, 0.6476, 0.8865], ["O", 0.6402, 0.9032, 0.6205], ["Al", 0.3577, 0.5315, 0.3446], ["O", 0.9584, 0.2016, 0.3813], ["O", 0.5874, 0.2704, 0.8592], ["Tm", 0.6745, 0.4478, 0.4898], ["O", 0.7105, 0.1929, 0.3297], ["O", 0.8345, 0.428, 0.5261], ["O", 0.4584, 0.5261, 0.7377], ["O", 0.343, 0.6453, 0.6109], ["Al", 0.3821, 0.9207, 0.7467], ["O", 0.0552, 0.5373, 0.7858], ["O", 0.882, 0.2254, 0.5436], ["O", 0.3012, 0.967, 0.6941], ["O", 0.6208, 0.7868, 0.5063], ["O", 0.9976, 0.9631, 0.3618], ["Al", 0.1122, 0.5993, 0.3481], ["O", 0.8588, 0.5464, 0.8634], ["O", 0.0896, 0.1479, 0.5681], ["Tm", 0.0544, 0.6076, 0.5046], ["O", 0.2488, 0.1547, 0.6723], ["O", 0.8052, 0.7926, 0.8087], ["Tm", 0.8208, 0.0862, 0.3143], ["Tm", 0.4672, 0.8076, 0.551], ["Tm", 0.4562, 0.8498, 0.3106], ["O", 0.0873, 0.8499, 0.4579], ["Al", 0.5311, 0.4241, 0.741], ["Al", 0.4696, 0.092, 0.5526], ["Tm", 0.5544, 0.7376, 0.6869], ["H", 0.046, 0.1367, 0.2391], ["H", 0.6408, 0.9851, 0.2262], ["H", 0.7966, 0.8376, 0.2346], ["H", 0.5056, 0.4802, 0.2362], ["H", 0.7282, 0.0102, 0.8922], ["H", 0.1242, 0.9163, 0.912], ["H", 0.2239, 0.7147, 0.9009], ["H", 0.8879, 0.5266, 0.898]]}, "definitions": "The barrier for holes is the channel's valence edge less the insulator's, and that for electrons is the insulator's conduction edge less the channel's. By our own rule, the glass's valence edge passes over one filled level for every 20 anions, which in oxides usually puts it 0.2 to 0.7 eV under the highest, and with nitrogen can put it further. Its conduction edge passes over up to as many empty levels that are spread over fewer than ten atoms.", "run_times": ["r²SCAN and HSE06 on the channel in our DFT code, 2 runs (3 to 12 atoms): 24 to 45 s each on 16 vCPUs (AMD EPYC, Intel Xeon).", "melt, quench and vibrations of the glass with PET-MAD, 6 runs (115 atoms): 1,409 to 2,331 s each on 4 vCPUs (AMD EPYC, Intel Xeon).", "r²SCAN relaxation of the glass in our DFT code, 6 runs (115 atoms): 147 to 387 s each on 16 vCPUs (AMD EPYC).", "levels of the glass in our DFT code, once with HSE06 and twice with dielectric-dependent PBE0, 6 runs (115 atoms): 240 to 818 s each on 16 vCPUs (AMD EPYC, Intel Xeon).", "melt and quench of the film with PET-MAD, 16 runs (147 atoms): 2,008 to 3,224 s each on 4 vCPUs (AMD EPYC).", "relaxation of the sheet on the film with PET-MAD and D3, 16 runs (183 atoms): 405 to 736 s each on 4 vCPUs (AMD EPYC, Intel Xeon).", "r²SCAN+rVV10 relaxation of the stack in our DFT code, 16 runs (183 atoms): 72 to 157 s each on 16 vCPUs (AMD EPYC)."]}